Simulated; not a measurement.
{"formula": "LaScTeO6", "space_group": "P-31c", "property": "Seebeck coefficient against doping and temperature", "of": {"carriers": "electrons"}, "method": {"name": "Boltzmann equation at a constant relaxation time, on HSE06's bands with spin–orbit coupling", "program": "The DFT code and BoltzTraP2 26.3.1", "known_error": "In our only tests with gaps over 1 eV in r²SCAN, on three oxides and TiCoSb, whose gaps reach 2.2 eV, it fell short of all 14 measured coefficients, typically by a third. Our tests had bands that were fitted to HSE06's levels at fewer k-points. Our checks add no k-points between the lines that a note describes, so a value can occasionally be off by several times what they show, above all where many bands cross near an edge, as in a supercell."}, "notes": ["Each mass is that of one parabolic band with as many electrons and the same conductivity or Seebeck coefficient.", "The values without an axis are for grains of all orientations side by side.", "While one sign of carrier conducts, the coefficient depends on how the relaxation time changes with energy, and not on its length. The second set of values has scattering in proportion to the density of states, which in doped crystals missed measurements by more, nearly always falling short, and sometimes had the wrong sign.", "Doping only moves the Fermi level in the static crystal's bands, which is crude at 10²¹ per cm³. Phonon drag and polarons are left out, and whether the crystal can be so doped or so heated isn't calculated.", "The remaining notes are on the crystal's structure and ground state.", "The gap in r²SCAN is typically 20 to 30% too narrow, by our tests."], "structure": {"cell": {"a": 5.348, "c": 10.247}, "sites": [["La", "2b", 0, 0, 0], ["Sc", "2c", "1/3", "2/3", 0.25], ["Te", "2d", "2/3", "1/3", 0.25], ["O", "12i", 0.0249, 0.3809, 0.6437]], "relaxed_in": "r²SCAN", "starting_structure": "a calculated one from the Alexandria database"}, "values": {"net_doping_per_cm3": [1e+18, 1e+19, 1e+20, 1e+21], "seebeck_coefficient_microvolt_per_K": {"300 K": [-479, -286, -142, -80], "600 K": [-651, -455, -273, -134], "900 K": [-738, -540, -346, -172]}, "seebeck_coefficient_with_scattering_by_density_of_states_microvolt_per_K": {"300 K": [-411, -217, -43, 30], "600 K": [-527, -330, -141, 4], "900 K": [-612, -414, -219, -50]}, "seebeck_coefficient_by_axis_microvolt_per_K": {"a": {"300 K": [-477, -284, -134, -67], "600 K": [-636, -439, -256, -119], "900 K": [-724, -526, -332, -160]}, "c": {"300 K": [-486, -296, -177, -108], "600 K": [-697, -501, -318, -163], "900 K": [-771, -573, -377, -192]}}, "conductivity_over_relaxation_time_1e18_per_ohm_m_s": {"300 K": [0.035, 0.34, 2.9, 16], "600 K": [0.02, 0.2, 1.8, 12], "900 K": [0.013, 0.13, 1.2, 9.6]}, "conductivity_over_relaxation_time_by_axis_1e18_per_ohm_m_s": {"a": {"300 K": [0.042, 0.41, 3.5, 16], "600 K": [0.023, 0.22, 2.0, 12], "900 K": [0.013, 0.13, 1.2, 9.3]}, "c": {"300 K": [0.02, 0.2, 1.8, 16], "600 K": [0.015, 0.15, 1.5, 13], "900 K": [0.012, 0.12, 1.1, 10]}}, "fermi_level_above_the_conduction_band_bottom_eV": {"300 K": [-0.08, -0.01, 0.07, 0.19], "600 K": [-0.24, -0.12, 0.0, 0.15], "900 K": [-0.46, -0.28, -0.1, 0.1]}, "conductivity_mass_in_electron_masses": {"300 K": [0.81, 0.82, 0.96, 1.7], "600 K": [1.4, 1.4, 1.5, 2.3], "900 K": [2.2, 2.2, 2.3, 2.9]}, "seebeck_mass_in_electron_masses": {"300 K": [0.89, 0.91, 1.2, 2.8], "600 K": [1.7, 1.7, 1.9, 2.6], "900 K": [2.2, 2.2, 2.3, 2.5]}, "highest_power_factor_over_relaxation_time_1e10_W_per_m_K2_s": {"300 K": 11, "600 K": 23, "900 K": 28}, "doping_at_that_power_factor_per_cm3": {"300 K": 6e+20, "600 K": 8e+20, "900 K": 1e+21}, "seebeck_coefficient_at_that_power_factor_microvolt_per_K": {"300 K": -97, "600 K": -149, "900 K": -174}, "with_a_coefficient_of_at_least_100_microvolt_per_K": {"highest_power_factor_over_relaxation_time_1e10_W_per_m_K2_s": {"300 K": 11}, "doping_at_that_power_factor_per_cm3": {"300 K": 6e+20}, "seebeck_coefficient_at_that_power_factor_microvolt_per_K": {"300 K": -100}}, "gap_of_these_bands_eV": 5.32}, "ground_state": {"method": "r²SCAN", "program": "dft", "energy_above_hull_meV_per_atom": 7, "magnetic_order": "none"}, "notes_on_the_results": {"notes": ["HSE06's levels were calculated at every k-point. A rough fit to them, from r²SCAN's bands, served only to choose the first of those k-points.", "The bands have a gap of 5.32 eV. HSE06 places f bands only roughly, so these results would be unreliable if the narrow f bands of La lay near a band edge, which this calculation doesn't tell.", "Within 0.3 eV of their bottom, the conduction bands have minima at Γ (one valley) and at M (3 valleys, 0.13 eV higher). Valleys with a barrier of under 15 meV between them count as one. Where two bands cross, the interpolation can make the crossing look like a valley.", "The sums count the calculated bands' states within 1.2 eV of the band edges, with BoltzTraP2's limit on the Fermi function's argument (fd._FD_XMAX) set to 60. For the second set, our script finds the mean squared velocity at each energy in bins of 0.005 meV, on up to eight randomly shifted k-meshes.", "BoltzTraP2 interpolated the bands from 159 k-points that symmetry leaves distinct, and misses further points near the edges by about 1 meV. The crystal's lattice planes lie up to 10.2 Å apart, so each k-point near a band edge was put on a line of 16 across the zone, at right angles to those planes. As a check, the sums were repeated with lines of half as many, and with a Fourier series that is smoother from one line to the next, each time with other random shifts. That changes the given tables of Seebeck coefficients and conductivities by 2% or less, with a coefficient's size taken as at least 86 μV/K and at most 500.", "The highest power factor is sought among the dopings of 10¹⁷ to 10²¹ per cm³ that give the coefficient the carriers' own sign, and leave the Fermi level within 0.5 eV of the gap. At 300 K its coefficient is under 100 μV/K in size, so the carriers' own conduction of heat would leave a poor thermoelectric."]}, "run_times": {"this_property": ["r²SCAN+SOC single point with band energies, 4 runs (18 atoms, 48 k-points): from 6 s (bands at 1 k-point) to 21 s (bands at 49 k-points) on 16 vCPUs (AMD EPYC), summing to 53 s.", "Gaussian-process model of a hybrid's correction to the bands, 3 runs: 1 s each on 4 vCPUs (AMD EPYC), summing to 3 s.", "HSE06+SOC single point with band energies, 2 runs (18 atoms, 18 k-points, light settings): 2.8 min (bands at 12 k-points) and 4.8 min (bands at 18 k-points) on 16 vCPUs (AMD EPYC).", "HSE06+SOC single point with band energies, 3 runs (18 atoms, 18 k-points, light settings): from 12 min (bands at 74 k-points) to 14 min (bands at 56 k-points) on 16 vCPUs (Intel Xeon), summing to 39 min.", "BoltzTraP2, band interpolation and Boltzmann transport, 3 runs (18 atoms, 16 bands): from 35 s (83 irreducible k-points) to 42 s (159 irreducible k-points) on 4 vCPUs (Intel Xeon), summing to 1.9 min.", "BoltzTraP2, band interpolation and search for valleys (18 atoms, 16 bands, 46 irreducible k-points): 3 s on 4 vCPUs (Intel Xeon).", "Together these used 13 vCPU-hours."]}}